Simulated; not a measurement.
{"formula": "Ca2CuAl4Ge2", "space_group": "I4/mmm", "property": "Bader charges", "method": {"name": "r²SCAN, with Bader's analysis of the density", "program": "our DFT code", "known_error": "In our tests on over 100 crystals, our DFT code's and VASP's mean charges of an element differed by 0.01 e in the median, and by about 0.3 e at most, in perchlorates, where our DFT code's match a calculation with all the electrons."}, "notes": ["A Bader charge is not an oxidation state: in a salt it's usually smaller, and in an alloy it also counts how the atoms share the space.", "Our own script averages the atoms' charges, and gives any maximum of the density on a bond between two like atoms of a non-metal or metalloid to those atoms.", "Electrons between the atoms, as in an electride, count as an atom's unless the density has a maximum there."], "values": {"mean_charges_e": {"Ca": 1.31, "Cu": -3.15, "Al": 1.31, "Ge": -2.37}, "mean_basin_volumes_Å3": {"Ca": 14.7, "Cu": 28.3, "Al": 10.8, "Ge": 36.9}}, "structure": {"cell": {"a": 4.214, "c": 19.692}, "sites": [["Ca", "4e", 0, 0, 0.1878], ["Cu", "2a", 0, 0, 0], ["Al", "8g", 0, 0.5, 0.0678], ["Ge", "4e", 0, 0, 0.3466]], "relaxed_in": "r²SCAN", "starting_structure": "a calculated one, made by putting other elements into a structure from the Materials Project or the Crystallography Open Database and relaxing it with the learned potential PET-OMat"}, "ground_state": {"method": "r²SCAN", "program": "our DFT code", "energy_above_hull_meV_per_atom": 29, "magnetic_order": "none"}, "run_times": {"this_property": ["Our DFT code, r²SCAN single point with Bader charges (9 atoms, 576 k-points): 30 s on 4 vCPUs (AMD EPYC)."]}}